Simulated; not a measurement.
{"formula": "Ba3Zn2As2P2", "space_group": "C2/m", "property": "plasma frequency and Fermi velocity", "method": {"name": "r²SCAN+rVV10", "program": "The DFT code and BoltzTraP2 26.3.1", "known_error": "In our tests on 28 metals, its plasma frequencies missed the measured ones by 13% in the median and were mostly too high, most of all in the magnets Fe and FeSn, at 1.7 and 2.6 times the measured."}, "notes": ["BoltzTraP2 interpolated the bands from 15281 irreducible k-points. The sums over the Fermi surface are at 300 K, without spin–orbit coupling. The plasma frequency is Drude's, unscreened. All electrons are taken to have one mean free path λ, which isn't calculated. Correlations that make electrons heavier are left out."], "caution": "Some of these results are doubtful; see the notes after them.", "structure": {"cell": {"a": 16.583, "b": 4.376, "c": 7.183, "beta": 113.22}, "sites": [["Ba", "2a", 0, 0, 0], ["Ba", "4i", 0.1473, 0, 0.5812], ["Zn", "4i", 0.3264, 0, 0.0355], ["As", "4i", 0.4881, 0, 0.3199], ["P", "4i", 0.2063, 0, 0.1562]], "relaxed_in": "r²SCAN+rVV10", "starting_structure": "a calculated one, made by putting other elements into a structure from the Materials Project or the Crystallography Open Database and relaxing it with the learned potential PET-OMat"}, "values": {"plasma_frequency_eV": 1.04, "rms_fermi_velocity_1e5_m_per_s": 3.46, "resistivity_times_mean_free_path_1e-16_ohm_m2": 169, "lowest_plasma_frequency_eV": 0.21, "highest_plasma_frequency_eV": 1.29, "resistivity_times_mean_free_path_along_best_axis_1e-16_ohm_m2": 111, "resistivity_times_mean_free_path_along_worst_axis_1e-16_ohm_m2": null}, "ground_state": {"method": "r²SCAN+rVV10", "program": "dft", "energy_above_hull_meV_per_atom": 27, "magnetic_order": "none"}, "notes_on_the_results": {"notes": ["The plasma frequency is 1.29 eV at 2° from c, 1.24 along b and 0.21 at 2° from the normal to the bc plane, with a root mean square of 1.04. On their own k-mesh, these sums have 0.092 states per eV and atom at the Fermi level.", "The resistivity times λ is 111 × 10⁻¹⁶ Ω m² along c, 119 along b and 3000 normal to the bc plane, with a harmonic mean of 169. A product of over 999 isn't given as a value, since it is only rough, and the k-mesh's noise can make it far too low.", "These figures aren't quite converged: between the two densest k-meshes that were used, the lowest, the middle and the highest plasma frequency differ by 0.02, 0.05 and 0.06 eV, and their root mean square by 4%.", "In this method it has few carriers, whose number rests on a slight overlap of the bands, so these figures are only rough.", "The remaining notes are on the crystal's structure and ground state.", "The ground state's bands, in r²SCAN+rVV10, touch or overlap only slightly, and that functional can close a real gap."]}, "run_times": {"this_property": ["r²SCAN+rVV10 single point with band energies, 17 runs (9 atoms, 96 k-points): from 8 s (bands at 112 k-points) to 76 s (bands at 2,547 k-points) on 16 vCPUs (AMD EPYC), summing to 12 min.", "BoltzTraP2, band interpolation and Boltzmann transport, 4 runs (9 atoms, 2 bands): from 2 s (112 irreducible k-points) to 14 s (2,018 irreducible k-points) on 4 vCPUs, summing to 23 s.", "BoltzTraP2, band interpolation and Boltzmann transport, 2 runs (9 atoms, 2 bands): 91 s (5,521 irreducible k-points) and 18 min (15,281 irreducible k-points) on 32 vCPUs.", "Together these used 14 vCPU-hours."]}}